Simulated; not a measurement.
{"formula": "TiCr2AlC2", "space_group": "P6_3/mmc", "property": "surface energy and work function", "of": {"face": "(1 0 -1 2)", "termination": "Cr, with half a plane of Al2C2 at 1.09 Å, Cr at 1.29 Å, C at 1.83 Å and 2 Ti at 2.29 Å beneath it as cut"}, "method": {"name": "r²SCAN on a slab", "program": "dft", "known_error": "In our r²SCAN tests on four faces of Fe and Ni, work functions were 0.25 to 1.0 eV too low, and Fe's mean surface energy matched measurement; other magnets' are untested."}, "notes": ["The slab was started in the crystal's magnetic order, and no other was tried at the face.", "The surface stress is rough: in our test on one face of a metal, it went from 0.8 to 1.9 N/m with the mesh and the thickness.", "The moments are sizes, for each element's outermost atoms, however deep those lie. Each is within a sphere whose radius is about 0.4 of its atom's shortest bond, so a change in that bond at the face changes the value by that alone.", "The cut isn't flat, but goes round some atoms.", "The slab is bare and stoichiometric. A learned potential (PET-OMat) chose its cut and starting positions, from which r²SCAN relaxed it. A reconstruction may have been missed, and no other thickness was tried.", "The remaining notes are on the crystal's structure and ground state.", "r²SCAN can give a metal moments that are too large, or that the real one lacks, and can choose the wrong order."], "caution": "The crystal's structure or ground state is in some doubt; see the notes after the results.", "structure": {"cell": {"a": 2.937, "c": 17.887}, "sites": [["Ti", "2a", 0, 0, 0], ["Cr", "4f", "1/3", "2/3", 0.1316], ["Al", "2b", 0, 0, 0.25], ["C", "4f", "1/3", "2/3", 0.5737]], "relaxed_in": "r²SCAN", "starting_structure": "a calculated one from the Materials Cloud three-dimensional crystals database, as copied in the data set Massive Atomic Diversity", "slab": {"atoms": 144, "thickness_A": 14.7, "surface_cell": {"a": 5.87, "b": 18.6, "gamma": 90.0}}}, "values": {"surface_energy_J_per_m2": 2.26, "work_function_eV": 4.05, "tensile_surface_stress_averaged_over_directions_N_per_m": 1.8, "outer_atoms_move_out_from_slab_middle_A": {"Cr": -0.28}, "moment_within_spheres_of_topmost_atoms_μB": {"Cr": 2.25}, "their_moment_within_spheres_in_the_crystal_μB": {"Cr": 1.56}}, "ground_state": {"method": "r²SCAN", "program": "dft", "energy_above_hull_meV_per_atom": 0, "magnetic_order": "antiferromagnetic"}, "notes_on_the_results": {"notes": ["The cut breaks 14.7 Cr–Cr (2.93 to 2.94 Å), 14.7 Ti–Cr (2.89 to 2.90 Å), 11.0 Cr–Al (2.70 to 2.73 Å), 7.3 Al–Al (2.94 Å), 7.3 Cr–C (1.98 Å), 7.3 Ti–C (2.15 Å) and 7.3 Ti–Ti (2.93 to 2.94 Å) bonds per nm², for the two new faces together.", "The remaining notes are on the crystal's structure and ground state.", "A non-collinear magnetic order, of which none was calculated, is likely to be lower.", "In its magnetic order, a distortion shifts atoms by up to 0.01 Å, which is averaged out in the structure that is given."]}, "run_times": {"this_property": ["The learned potential PET-OMat, first guess at the structure, which DFT may not use (48 atoms): 13 s on 4 vCPUs (AMD EPYC).", "The learned potential PET-OMat, screening and relaxations of candidate slabs, 5 runs: from 11 s (at most 96 atoms) to 2.8 min (at most 164 atoms, 1 face) on 16 vCPUs (AMD EPYC), summing to 7.8 min.", "r²SCAN relaxation in a fixed cell, 2 runs (spin-polarised, cell with vacuum): 1.9 min (48 atoms, 56 k-points, 5 steps) and 5.4 min (144 atoms, 21 k-points, 8 steps) on 16 vCPUs (AMD EPYC).", "r²SCAN relaxation in a fixed cell (144 atoms, 14 k-points, spin-polarised, cell with vacuum, 6 steps): 3.9 min on 32 vCPUs (AMD EPYC).", "r²SCAN single point (144 atoms, 40 k-points, spin-polarised, cell with vacuum): 4.6 min on 32 vCPUs (AMD EPYC).", "r²SCAN single point, 4 runs (48 atoms, spin-polarised): from 2.0 min (110 k-points, cell with vacuum) to 3.3 min (420 k-points) on 16 vCPUs (AMD EPYC), summing to 10 min.", "r²SCAN single point (144 atoms, 30 k-points, spin-polarised, cell with vacuum): 9.6 min on 16 vCPUs (AMD EPYC).", "Together these used 14 vCPU-hours.", "These runs were for 3 cuts of its faces together."]}}